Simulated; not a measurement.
{"material": "amorphous SiO₂/largely crystalline HfO₂ with an oxide layer of 50% Mg and 50% Sr, at 10.9×10¹⁴ cations/cm²", "family": "thinner and thicker dipole layers between amorphous silica and largely crystalline hafnia", "design": {"dopant": "Mg", "codopant": "Sr", "share": 50, "cations": 12}, "added_cations_1e14_per_cm2": {"Mg": 5.44, "Sr": 5.44}, "method": "Learned potentials made this structure. NEP89 quenched the two films, and PET-MAD relaxed them, and then, with every mass set to 25 u, melted the middle of the stack at 5000 K, held it at 3200 K for 4.5 ps, cooled it to 1400 K in 9 ps and then to 100 K, and relaxed it. r²SCAN at 500 eV (PAW, Γ point, dipole correction) then relaxed it for up to 12 steps, towards 0.12 eV/Å. Atoms tagged 0 stayed where the potentials put them, and those tagged 2 moved as one body. The undoped stacks' and crystalline oxides' values were calculated beforehand in the DFT code, with the same PAW files. A threshold shift is the vacuum step of a blank, which is the same stack with a layer of HfO₂, less this stack's. The blank's layer has as many cations as this one. What HSE06 adds to the blank is taken from a blank with eight. No cell was tested for whether bonds still join the silica to the hafnia.", "check_against_measurements": "At this dose the method failed its check. With La, Al and Y, mean shifts from the blank were 0.37 V off, where predicting no shift gives 0.29, though the three came out in the measured order. From the stack with no layer, which wasn't the check's zero, they were 0.20 V off. The measured values were interpolated or scaled from other doses, and the other elements and quantities are unchecked at this one. Measured with Mg alone, in other stacks: −0.2 V (Ritzenthaler et al., ICICDT 2015) and −0.5 V (Sato et al., VLSI Symposium 2008), both at unknown doses. Measured with Sr alone, in other stacks: the most negative of five caps of unknown dose (Kirsch et al., Applied Physics Letters, 2008), whose shifts were 0.25 to 0.6 V in size (Sivasubramani et al., VLSI Symposium 2007).", "limits": "There is no silicon channel, gate metal or fixed charge, and the layer was put at the interface by hand. The potentials have no explicit long-range electrostatics. PET-MAD's energies favour large dipoles more than r²SCAN's do, so it probably exaggerates differences between layers. The slab's free faces can set its gap. The melt's height is fixed by an assumed volume for each oxide, which the added thickness mostly repeats.", "note": "This is one small glass. Its step scatters from glass to glass by 0.6 to 1.2 V, depending on the layer, so only the mean of many is a prediction. A state's shares are as the DFT code divides it among the atoms, and another division would give other shares.", "zero_of_the_shifts": "The blank only adds HfO₂ to HfO₂, which should shift nothing, yet its vacuum step lies 0.41 ± 0.05 V from that of the stack with no layer, for an unknown cause. So the zero of these shifts is unsure by about that much, and those from the blank were mostly more negative than the measured ones.", "threshold_shift_of_all_cells_V": {"mean": -1.234, "standard_error": 0.091, "cells": 128, "mean_from_the_stack_with_no_layer": -0.824}, "r2SCAN": {"vacuum_step_hafnia_less_silica_eV": 1.288, "slab_gap_eV": 2.674, "highest_filled_state_shares": {"Si": 0.0, "O": 0.95, "Hf": 0.05, "Sr": 0.0, "Mg": 0.0}, "lowest_empty_state_shares": {"Si": 0.27, "O": 0.69, "Hf": 0.0, "Sr": 0.02, "Mg": 0.01}, "threshold_shift_V": -1.93, "largest_force_left_eV_per_angstrom": 0.102, "dopants": {"Mg": {"effective_coordination_number": 4.36, "oxygen_bond_angstrom": 2.011, "share_of_its_oxygens_on_Si": 0.6, "share_of_its_oxygens_on_Hf": 0.45}, "Sr": {"effective_coordination_number": 4.69, "oxygen_bond_angstrom": 2.511, "share_of_its_oxygens_on_Si": 0.78, "share_of_its_oxygens_on_Hf": 0.26}}, "Si_O_Si_bridges": 40, "oxygens_on_one_Si": 17, "O_O_bonds": 0}, "structure_from_the_learned_potentials": {"cell_angstrom": [10.5, 10.5, 30.0], "elements": "Si Si O O Si O Si O Si Si O O O O O O Si O O Si O O Si O O O O O Si O O O O Si O O Si Si O O Si O Si Si O O Si Si O O O O O O Si O O O O O O O Si O O Si O Si Si O O Si O O O O O O Hf O Hf O O O Hf O O O O O O O Hf O O Hf O O O Hf O Hf Hf Hf Hf O Hf O Hf Hf O Hf O O O O O Hf O O Hf Hf O O Hf Hf O O O O O O O O O Hf Hf O O O Hf O Hf Hf Sr O Mg Sr O O Sr Sr Mg O Mg Mg O O O Mg O O O Sr Mg O Sr O", "tags": "010100001110000111011110010011111110011000011100010101100011100111101110222111122111211111221222111121221221211221212112212121111211122211211112111111111111111111111111", "positions_angstrom": [[4.026, 0.804, 6.2], [8.944, 4.461, 10.349], [7.85, 9.579, 5.354], [6.347, 7.378, 9.986], [6.425, 9.243, 6.111], [7.815, 1.216, 8.568], [9.622, 6.257, 6.029], [5.628, 2.714, 8.847], [4.255, 8.048, 12.137], [2.709, 2.382, 11.057], [1.822, 5.096, 13.363], [0.784, 2.546, 5.509], [5.471, 4.987, 5.56], [0.204, 5.222, 5.328], [9.85, 6.064, 7.648], [4.15, 7.314, 8.439], [7.116, 2.38, 9.437], [2.096, 9.296, 8.979], [6.724, 6.075, 7.621], [5.604, 6.574, 8.808], [10.487, 4.653, 9.904], [3.314, 3.654, 10.143], [1.494, 3.515, 13.673], [9.876, 7.841, 5.682], [8.093, 5.905, 5.519], [5.173, 9.378, 12.156], [2.8, 4.302, 5.448], [1.184, 4.244, 7.521], [6.785, 6.394, 11.328], [6.97, 2.207, 11.081], [1.521, 6.615, 8.997], [2.029, 1.462, 9.829], [6.628, 4.775, 11.985], [4.56, 3.905, 9.148], [5.316, 5.219, 9.703], [3.598, 0.368, 7.733], [8.024, 10.09, 8.477], [2.767, 7.799, 9.269], [5.262, 6.733, 12.165], [4.524, 2.376, 6.044], [1.084, 0.961, 5.812], [5.212, 10.276, 5.727], [9.383, 9.387, 5.924], [8.983, 7.936, 13.136], [0.187, 3.195, 14.545], [3.953, 1.794, 11.811], [1.238, 4.073, 5.91], [2.177, 0.593, 8.522], [4.113, 4.438, 7.701], [7.278, 2.88, 13.688], [6.049, 7.687, 5.713], [3.204, 7.795, 10.848], [2.629, 0.649, 5.331], [8.189, 9.584, 9.983], [7.44, 3.361, 12.181], [6.734, 9.429, 7.714], [9.28, 9.691, 7.529], [1.032, 0.646, 7.4], [8.141, 3.619, 9.227], [1.546, 2.828, 12.099], [10.415, 7.827, 12.358], [10.432, 10.447, 5.23], [4.257, 4.004, 6.143], [8.387, 9.453, 13.347], [8.265, 5.902, 10.437], [0.548, 8.384, 16.374], [1.236, 7.317, 15.354], [0.467, 5.274, 8.542], [6.591, 3.077, 15.187], [7.702, 7.535, 12.084], [4.201, 9.886, 16.202], [6.55, 6.152, 6.026], [5.474, 9.789, 23.958], [7.939, 8.37, 22.615], [2.924, 9.912, 24.071], [2.88, 2.933, 14.397], [3.68, 4.421, 17.584], [0.186, 1.22, 22.045], [2.55, 3.043, 18.632], [10.447, 9.94, 24.114], [9.775, 1.366, 23.761], [1.381, 6.553, 20.24], [0.169, 8.199, 22.046], [4.12, 6.354, 19.56], [9.542, 4.703, 23.628], [3.114, 8.417, 18.526], [9.001, 4.839, 18.329], [6.679, 10.326, 20.407], [8.825, 8.276, 18.469], [0.231, 4.785, 22.001], [3.035, 6.57, 23.998], [7.964, 4.518, 22.444], [5.373, 1.478, 20.087], [0.539, 3.029, 23.907], [8.408, 6.396, 24.089], [6.695, 9.974, 22.388], [9.351, 10.02, 20.091], [6.671, 3.094, 20.351], [5.39, 4.92, 22.046], [2.651, 6.387, 18.124], [5.503, 1.314, 22.152], [4.75, 8.39, 19.75], [4.178, 8.252, 23.509], [1.868, 3.025, 22.382], [7.749, 6.562, 18.714], [2.691, 8.279, 22.095], [1.58, 9.976, 22.465], [6.658, 6.375, 20.478], [4.23, 1.066, 23.762], [0.0, 1.188, 19.861], [9.334, 6.528, 20.2], [9.601, 8.045, 23.666], [0.348, 6.455, 23.97], [5.28, 8.419, 21.774], [2.769, 4.817, 22.154], [1.396, 2.992, 20.361], [5.756, 1.756, 24.77], [5.309, 4.738, 20.039], [9.062, 1.284, 18.269], [8.626, 2.975, 24.47], [6.904, 6.344, 22.571], [10.445, 4.816, 19.889], [8.014, 0.886, 23.04], [1.394, 1.299, 18.336], [4.298, 4.953, 23.663], [7.875, 3.061, 18.643], [9.391, 3.006, 20.056], [6.293, 8.367, 18.584], [9.665, 9.034, 15.997], [3.455, 3.03, 23.832], [1.298, 9.928, 20.37], [0.746, 7.619, 17.858], [4.192, 10.423, 19.466], [5.527, 6.782, 23.945], [2.708, 1.161, 22.24], [1.662, 6.48, 22.4], [7.81, 10.048, 18.647], [7.282, 6.396, 16.768], [5.987, 4.308, 24.449], [4.036, 3.06, 20.023], [2.886, 10.357, 17.781], [6.398, 4.685, 18.389], [10.485, 8.213, 19.811], [6.816, 2.823, 23.53], [4.022, 0.558, 13.783], [6.424, 1.498, 18.394], [5.596, 0.666, 16.794], [9.396, 0.94, 15.715], [3.856, 6.748, 16.547], [5.523, 1.858, 15.281], [9.482, 5.11, 15.803], [4.255, 4.65, 13.037], [3.974, 3.143, 16.006], [7.358, 10.336, 16.701], [5.445, 5.566, 16.804], [7.115, 9.436, 11.713], [8.876, 6.861, 14.3], [5.546, 4.341, 15.226], [1.285, 4.686, 18.313], [1.382, 6.988, 13.443], [8.974, 3.684, 11.765], [3.265, 8.019, 13.452], [7.788, 3.088, 16.271], [7.318, 8.345, 15.554], [3.187, 8.235, 15.523], [1.646, 9.615, 16.352], [9.862, 7.88, 10.044], [3.705, 1.749, 17.414]]}, "structure_after_r2SCAN": {"cell_angstrom": [10.5, 10.5, 30.0], "elements": "Si Si O O Si O Si O Si Si O O O O O O Si O O Si O O Si O O O O O Si O O O O Si O O Si Si O O Si O Si Si O O Si Si O O O O O O Si O O O O O O O Si O O Si O Si Si O O Si O O O O O O Hf O Hf O O O Hf O O O O O O O Hf O O Hf O O O Hf O Hf Hf Hf Hf O Hf O Hf Hf O Hf O O O O O Hf O O Hf Hf O O Hf Hf O O O O O O O O O Hf Hf O O O Hf O Hf Hf Sr O Mg Sr O O Sr Sr Mg O Mg Mg O O O Mg O O O Sr Mg O Sr O", "tags": "010100001110000111011110010011111110011000011100010101100011100111101110222111122111211111221222111121221221211221212112212121111211122211211112111111111111111111111111", "positions_angstrom": [[4.026, 0.804, 6.2], [8.949, 4.462, 10.317], [7.85, 9.579, 5.354], [6.352, 7.378, 9.955], [6.425, 9.243, 6.111], [7.815, 1.216, 8.568], [9.622, 6.257, 6.029], [5.628, 2.714, 8.847], [4.272, 8.0, 12.088], [2.734, 2.337, 11.029], [1.834, 4.992, 13.222], [0.784, 2.546, 5.509], [5.471, 4.987, 5.56], [0.204, 5.222, 5.328], [9.85, 6.064, 7.648], [4.157, 7.312, 8.376], [7.123, 2.392, 9.415], [2.094, 9.295, 8.953], [6.724, 6.075, 7.621], [5.598, 6.574, 8.797], [10.5, 4.654, 9.899], [3.321, 3.634, 10.138], [1.505, 3.427, 13.593], [9.876, 7.841, 5.682], [8.093, 5.905, 5.519], [5.182, 9.329, 12.148], [2.8, 4.302, 5.448], [1.184, 4.244, 7.521], [6.806, 6.383, 11.294], [6.991, 2.196, 11.04], [1.53, 6.614, 8.964], [2.001, 1.476, 9.795], [6.659, 4.757, 11.951], [4.561, 3.902, 9.152], [5.311, 5.222, 9.689], [3.598, 0.368, 7.733], [8.024, 10.09, 8.477], [2.781, 7.795, 9.224], [5.288, 6.697, 12.109], [4.524, 2.376, 6.044], [1.084, 0.961, 5.812], [5.212, 10.276, 5.727], [9.383, 9.387, 5.924], [9.019, 7.881, 13.093], [0.199, 3.106, 14.449], [3.981, 1.685, 11.712], [1.238, 4.073, 5.91], [2.177, 0.593, 8.522], [4.113, 4.438, 7.701], [7.341, 2.789, 13.617], [6.049, 7.687, 5.713], [3.249, 7.783, 10.777], [2.629, 0.649, 5.331], [8.197, 9.582, 9.974], [7.463, 3.34, 12.142], [6.734, 9.429, 7.714], [9.28, 9.691, 7.529], [1.032, 0.646, 7.4], [8.156, 3.623, 9.18], [1.543, 2.708, 12.047], [10.444, 7.787, 12.29], [10.432, 10.447, 5.23], [4.257, 4.004, 6.143], [8.452, 9.409, 13.307], [8.273, 5.904, 10.384], [0.532, 8.195, 16.224], [1.231, 7.096, 15.247], [0.467, 5.274, 8.542], [6.608, 2.912, 15.094], [7.716, 7.527, 12.037], [4.184, 9.726, 16.02], [6.55, 6.152, 6.026], [5.411, 9.58, 23.763], [7.876, 8.161, 22.421], [2.861, 9.704, 23.877], [2.898, 2.86, 14.3], [3.688, 4.242, 17.463], [0.129, 1.019, 21.847], [2.498, 2.851, 18.448], [10.384, 9.732, 23.92], [9.712, 1.158, 23.567], [1.341, 6.344, 20.034], [0.107, 7.991, 21.848], [4.093, 6.172, 19.358], [9.479, 4.495, 23.434], [3.111, 8.215, 18.277], [8.98, 4.641, 18.168], [6.594, 10.095, 20.203], [8.792, 8.088, 18.299], [0.174, 4.579, 21.803], [2.972, 6.362, 23.804], [7.9, 4.309, 22.25], [5.322, 1.284, 19.91], [0.476, 2.82, 23.713], [8.345, 6.187, 23.894], [6.632, 9.766, 22.194], [9.285, 9.835, 19.942], [6.611, 2.888, 20.181], [5.331, 4.709, 21.849], [2.626, 6.192, 17.94], [5.44, 1.105, 21.958], [4.732, 8.2, 19.543], [4.115, 8.044, 23.315], [1.805, 2.816, 22.188], [7.732, 6.36, 18.567], [2.628, 8.071, 21.901], [1.517, 9.767, 22.27], [6.602, 6.177, 20.287], [4.167, 0.858, 23.568], [-0.047, 0.989, 19.673], [9.291, 6.328, 20.029], [9.538, 7.836, 23.472], [0.285, 6.247, 23.776], [5.216, 8.214, 21.572], [2.706, 4.609, 21.96], [1.342, 2.802, 20.153], [5.693, 1.548, 24.575], [5.25, 4.534, 19.857], [9.035, 1.072, 18.095], [8.563, 2.767, 24.276], [6.841, 6.136, 22.377], [10.42, 4.623, 19.7], [7.951, 0.677, 22.846], [1.357, 1.102, 18.145], [4.235, 4.745, 23.469], [7.838, 2.864, 18.489], [9.348, 2.802, 19.877], [6.258, 8.15, 18.357], [9.65, 8.824, 15.817], [3.392, 2.822, 23.638], [1.25, 9.716, 20.15], [0.713, 7.444, 17.703], [4.146, 10.226, 19.263], [5.464, 6.574, 23.751], [2.645, 0.953, 22.046], [1.599, 6.271, 22.206], [7.772, 9.85, 18.49], [7.305, 6.174, 16.599], [5.924, 4.1, 24.255], [3.98, 2.853, 19.837], [2.843, 10.179, 17.621], [6.382, 4.493, 18.229], [10.437, 8.026, 19.644], [6.753, 2.614, 23.336], [3.912, 0.463, 13.738], [6.393, 1.3, 18.224], [5.578, 0.476, 16.636], [9.357, 0.72, 15.586], [3.859, 6.527, 16.332], [5.539, 1.696, 15.128], [9.491, 4.975, 15.719], [4.263, 4.684, 13.094], [4.001, 2.989, 15.906], [7.338, 10.15, 16.53], [5.452, 5.4, 16.688], [7.139, 9.436, 11.741], [8.896, 6.723, 14.166], [5.573, 4.176, 15.128], [1.253, 4.496, 18.096], [1.369, 6.861, 13.348], [8.992, 3.672, 11.718], [3.252, 7.893, 13.359], [7.791, 2.895, 16.18], [7.254, 8.14, 15.451], [3.19, 8.076, 15.419], [1.625, 9.43, 16.164], [9.894, 7.912, 10.026], [3.68, 1.564, 17.234]]}, "run_times": ["melt and quench of 2 cells with the learned potential PET-MAD, 64 runs (168 atoms): 3,238 to 5,884 s each on 4 vCPUs (AMD EPYC, Intel Xeon).", "r²SCAN relaxation, 128 runs (168 atoms): 125 to 979 s each on 16 vCPUs (AMD EPYC, Intel Xeon).", "HSE06 single point, 4 runs (168 atoms): 448 to 914 s each on 16 vCPUs (AMD EPYC, Intel Xeon)."]}